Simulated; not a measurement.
{"formula": "Zn2InGaO5", "space_group": "P6_3/mmc", "property": "quasiparticle band gap", "method": {"name": "G₀W₀ from r²SCAN with the DFT code's correction for the incomplete basis and the self-energy's off-diagonal terms, without phonons or spin–orbit coupling, but for the values that name the coupling", "program": "The DFT code, with the basis correction and the off-diagonal terms from", "known_error": "In our tests on 8 compounds of Zn, G₀W₀ from r²SCAN with the basis correction and the self-energy's diagonal alone missed 4 measured band gaps by 0.3 eV on average (by 11% in the median) and by 0.6 at worst, and was too wide in 3 and too narrow in 1. It lay from 0.13 eV below to 1.20 eV above the 4 measured optical gaps, which excitons can lower, and differed from them by 18% in the median. Spin–orbit coupling was included in those tests. This record also has the off-diagonal terms, which usually narrow the gaps of Zn's oxides. With them and with spin–orbit coupling, in 3 compounds of Zn, G₀W₀ from r²SCAN missed 3 measured band gaps by 0.2 eV on average (by 9% in the median) and by 0.3 at worst, and was too wide in 2 and too narrow in 1."}, "notes": ["For the gap with spin–orbit coupling, each band edge is moved as the coupling moves it in r²SCAN.", "Excitons absorb light below this gap: by some tens of meV in a covalent semiconductor, by up to several tenths of an eV in an oxide, and by 1 to 4 eV where molecular ions or separate groups, such as NO₂⁻ or VO₄³⁻, hold them.", "Coordinates of k are in the reciprocal axes of the conventional cell."], "caution": "Some of these results are doubtful; see the notes after them.", "values": {"band_gap_eV": 3.7, "gap_type": "direct, or nearly so", "valence_top_at": "Γ", "conduction_bottom_at": "Γ", "least_direct_gap_eV": 3.7, "numerical_error_eV": 0.25, "quasiparticle_weight_at_valence_top": 0.77, "quasiparticle_weight_at_conduction_bottom": 0.83, "gap_between_the_same_states_in_r²SCAN_eV": 1.83, "gap_between_the_same_states_with_bare_exchange_eV": 11.8, "band_gap_with_spin_orbit_eV": 3.68, "least_direct_gap_with_spin_orbit_eV": 3.68}, "measured": ["Measured: band gap 3.16 eV (powder, diffuse reflectance).", "Measured: band gap 3.23 eV (powder, optical gap)."], "structure": {"cell": {"a": 3.3, "c": 22.372}, "sites": [["Zn", "4f", "1/3", "2/3", 0.1357], ["In", "2a", 0, 0, 0], ["Ga", "2b", 0, 0, 0.25], ["O", "2c", "1/3", "2/3", 0.25], ["O", "4e", 0, 0, 0.1623], ["O", "4f", "1/3", "2/3", 0.0482]], "relaxed_in": "r²SCAN", "starting_structure": "a calculated one from the Materials Project"}, "ground_state": {"method": "r²SCAN", "program": "dft", "energy_above_hull_meV_per_atom": 16, "band_gap_eV": 1.82, "magnetic_order": "none"}, "notes_on_the_results": {"notes": ["Other k-points, in another valley or along a flat band, lie so near an edge in energy that whether the gap is direct is too close to tell. Taken at face value, the valence band is 0.03 eV lower at a point near k = (0.14, 0, 0) than at Γ.", "On 36 k-points, with the screening and the empty bands cut off at 100 eV, G₀W₀'s gap is an unconverged 3.26 eV between the two states that form the edges with the basis correction, but before the bands mix. Extrapolating the mesh, from 25 and 36 points, changes that by +0.03 eV. The DFT code's own correction for the incomplete basis, taken from two further runs on that finer mesh, one without it and one with it and with the program's own choice of bands and screening cutoff, changes it by +0.54 eV. The self-energy's off-diagonal terms, which let the bands mix, are from one more run on that mesh, and change the gap by −0.13 eV. The numerical error is about ±0.25 eV, mostly from the basis. The basis's share of that error isn't measured for this crystal, but is taken as 40% of the correction, and at least 0.25 eV. That of the mixing isn't estimated, and is left out.", "G₀W₀ more than doubles r²SCAN's gap, so it depends more than usual on that start. In our tests on 14 such crystals (with an extrapolated basis), a start from HSE06 gave 0.1 to 1.3 eV more, with a median of 0.45.", "Where r²SCAN mixes Zn's filled 3d levels into the valence top, the off-diagonal terms can undo part of that and raise the top, though no second code has checked by how much.", "The weights Z, the gaps between the same states and any remark on the bands' order are for the states before they mix.", "The compact d levels of Zn converge very slowly with the basis in GW, so where they form a band edge, the gap rests on the DFT code's correction for that basis, and may be off by a few tenths of an eV. Its accuracy isn't established for Zn, where the error may be larger.", "The quasiparticle equation is linearised, but for the off-diagonal terms' effect, which is the difference between its roots with and without them. The weights Z are from the runs without the basis correction.", "The DFT code gives the quasiparticle levels and their correction for the basis, and our own scripts extrapolate them in k-points and interpolate them onto a denser mesh of k-points."]}, "run_times": {"this_property": ["G₀W₀@r²SCAN quasiparticle energies with their ground state, 2 runs (18 atoms, 559 bands, 100 eV screening cutoff): 26 s (25 k-points) and 41 s (36 k-points) on 4 vCPUs (AMD EPYC).", "r²SCAN single point with band energies, 2 runs (18 atoms, 49 k-points): 6 s (bands at 1 k-point) and 7 s (bands at 9 k-points) on 4 vCPUs (AMD EPYC).", "G₀W₀@r²SCAN quasiparticle energies without the basis correction, with their ground state (18 atoms, 36 k-points, 559 bands, 100 eV screening cutoff): 2.2 min on 4 vCPUs (Intel Xeon).", "G₀W₀@r²SCAN quasiparticle energies with the basis correction, with their ground state (18 atoms, 36 k-points, 375 bands, 101 eV screening cutoff): 2.1 min on 4 vCPUs (Intel Xeon).", "G₀W₀@r²SCAN quasiparticle energies with the basis correction and off-diagonal terms, with their ground state (18 atoms, 36 k-points, 375 bands, 101 eV screening cutoff): 81 s on 4 vCPUs (Intel Xeon).", "r²SCAN+SOC single point with band energies (18 atoms, 49 k-points, with a search for the band edges over many further k-points): 11 s on 16 vCPUs (AMD EPYC).", "Together these used 31 vCPU-minutes."]}}